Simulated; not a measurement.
{"formula": "C18H18Cl2O", "space_group": "P-1", "property": "effective masses", "method": {"name": "r²SCAN+rVV10 without spin–orbit coupling or phonons, as the bare bands' conductivity masses, averaged over each edge's carriers at 300 K", "program": "The DFT code and BoltzTraP2 26.3.1"}, "notes": ["A carrier's mass is the harmonic mean over directions.", "The distance to the next band is the least at one k-point, among the states within 0.1 eV of the edge.", "A density-of-states mass gives the effective density of states at 300 K, and can lie under the conductivity mass where a band isn't parabolic.", "Values are capped at 50 mₑ. A heavier mass is only rough, and the interpolation's noise can make it far too light.", "Coordinates of k are in the reciprocal axes of the conventional cell.", "The remaining notes are on the crystal's structure and ground state.", "In a crystal of molecules, the gap in r²SCAN+rVV10 was typically 35 to 45% narrower than by G₀W₀ in our tests."], "caution": "Some of these results are doubtful; see the notes after them.", "values": {"electron_mass_mₑ": 3.5, "electron_masses_by_direction_mₑ": {"at 9° from b": 1.6, "at 10° from [10−1]": 5.7, "at 23° from the normal to the bc plane": 12}, "electron_density_of_states_mass_mₑ": 3.8, "effective_density_of_conduction_states_at_300_K_per_cm3": 1.9e+20, "conduction_bottom_at": "zone-boundary point k = (0.5, 0, −0.5)", "distance_to_the_next_conduction_band_eV": 0.03, "hole_mass_mₑ": 29, "hole_masses_by_direction_mₑ": {"at 17° from [1−1−1]": 14, "at 7° from [101]": 36, "at 6° from [110]": "over 50"}, "hole_density_of_states_mass_mₑ": 13, "effective_density_of_valence_states_at_300_K_per_cm3": 1.2e+21, "valence_top_at": "near k = (0.17, 0.2, 0.13)", "distance_to_the_next_valence_band_eV": 0.14}, "structure": {"cell": {"a": 7.848, "b": 8.6, "c": 12.641, "alpha": 96.8, "beta": 107.08, "gamma": 110.68}, "sites": [["C", "2i", 0.0043, 0.1946, 0.4488], ["C", "2i", -0.0036, 0.9396, 0.8474], ["C", "2i", 0.0287, 0.8997, 0.6578], ["C", "2i", 0.0397, 0.1768, 0.2629], ["C", "2i", 0.1072, 0.3712, 0.4776], ["C", "2i", 0.1425, 0.357, 0.2923], ["C", "2i", 0.1741, 0.4507, 0.3994], ["C", "2i", 0.2127, 0.752, 0.2638], ["C", "2i", 0.2157, 0.4454, 0.206], ["C", "2i", 0.2845, 0.7525, 0.1676], ["C", "2i", 0.3258, 0.6449, 0.2512], ["C", "2i", 0.3528, 0.3752, 0.1741], ["C", "2i", 0.3531, 0.3556, 0.0633], ["C", "2i", 0.4114, 0.7692, 0.8888], ["C", "2i", 0.4068, 0.7452, 0.7768], ["C", "2i", 0.476, 0.3262, 0.2541], ["C", "2i", 0.4698, 0.2834, 0.0321], ["C", "2i", 0.4666, 0.2907, 0.6655], ["H", "2i", 0.0448, 0.5721, 0.877], ["H", "2i", -0.03, 0.114, 0.0794], ["H", "2i", 0.0504, 0.8692, 0.4916], ["H", "2i", 0.1329, 1.0359, 0.1569], ["H", "2i", 0.1078, 0.0381, 0.6807], ["H", "2i", 0.1342, 0.4476, 0.5602], ["H", "2i", 0.1158, 1.063, 0.8625], ["H", "2i", 0.1748, 0.686, 0.0833], ["H", "2i", 0.2505, 0.5892, 0.4229], ["H", "2i", 0.2575, 0.3921, 0.0003], ["H", "2i", 0.3234, 0.8288, 0.9136], ["H", "2i", 0.3126, 0.7834, 0.7137], ["H", "2i", 0.4045, 0.8696, 0.1735], ["H", "2i", 0.4033, 0.152, 0.6326], ["H", "2i", 0.377, 0.323, 0.7083], ["H", "2i", 0.4766, 0.3397, 0.3406], ["H", "2i", 0.4663, 0.2677, 0.9449], ["H", "2i", 0.4572, 0.3488, 0.5929], ["O", "2i", 0.0539, 0.4032, 0.1023], ["Cl", "2i", 0.0428, 0.3457, 0.7645], ["Cl", "2i", 0.3211, 0.9382, 0.3764]], "relaxed_in": "r²SCAN+rVV10", "starting_structure": "a measured one from the Crystallography Open Database"}, "ground_state": {"method": "r²SCAN+rVV10", "program": "dft", "energy_above_hull_meV_per_atom": 189, "magnetic_order": "none"}, "notes_on_the_results": {"notes": ["Holes, whose edge lies at a point near k = (0.17, 0.2, 0.13): 13.8 mₑ at 17° from [1−1−1], 35.5 at 7° from [101] and 270 at 6° from [110], with a harmonic mean of 28.8. Their density-of-states mass, with all bands and valleys, is 13.1 mₑ. At the edge's own wavevector, the next band lies 0.21 eV lower. Among the states within 0.1 eV of the edge, that vertical distance falls to about 0.14 eV.", "HSE06 puts the valence top at zone-boundary point k = (0.5, −0.5, 0), so the holes' masses may differ from these.", "The remaining notes are on the crystal's structure and ground state.", "Its volume ends 8% smaller than in the measured structure from which it began. The calculation leaves out thermal and zero-point expansion."], "on_the_method": {"known_error": "We have no test on crystals of molecules or on bands as narrow as its electrons' and holes', whose masses depend strongly on the functional, and whose real carriers often hop as small polarons."}}, "run_times": {"this_property": ["r²SCAN+rVV10 single point with band energies, 6 runs (78 atoms, 18 k-points): from 12 s (bands at 1 k-point) to 2.0 min (bands at 320 k-points) on 16 vCPUs (Intel Xeon), summing to 5.6 min.", "BoltzTraP2, band interpolation and Boltzmann transport (78 atoms, 14 bands, 339 irreducible k-points): 8 s on 4 vCPUs (AMD EPYC).", "Together these used 90 vCPU-minutes."]}}